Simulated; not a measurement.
{"step": "CH3C(CH2)C(CH2)CH2* → CH2C(CH2)C(CH2)CH2* + H*", "face": "CsCl-type RuSi(110)", "about": "Part of a network of reactions for the thermal atomic layer deposition of RuSi on itself. The slab was cut from the crystal at rev-vdW-DF2's lattice (a = 2.931 Å), and is 6.3 Å thick, with its lowest 50% of atoms held and Ru and Si outermost. In rev-vdW-DF2 it had the lowest surface energy of 8 endings of 5 low-index faces that aren't polar, each in its smallest cell, at chemical potentials midway between those of the film's equilibria with its two neighbouring solids. In rev-vdW-DF2's tests of this slab with Cl, CO and an adatom, a finer k-mesh than the energies' moved an energy of adsorption by up to 0.03 eV (1.5%), a wider cell (where the site was the same) by 0.02 eV (1.1%), and more held layers by 0.04 eV (2.2%), where the percentages are of those energies' mean size. The film is taken to be this form of the crystal, though it may grow in another, or be amorphous.", "method": "Plane-wave PAW DFT in our DFT code. rev-vdW-DF2 made the structures and vibrations, from starts that learned potentials proposed, and r²SCAN+rVV10, optB88-vdW and RPBE are single points on those structures. optB88-vdW is close kin to rev-vdW-DF2, so their agreement shows little, and RPBE has no dispersion, so it binds large fragments too weakly. A star marks what is adsorbed. Each fragment is alone in its cell on a clean face, where a film that grows is crowded and rough. Energies are electronic, with no zero-point energy unless they say so. The slab is Ru32Si32, with its lowest 32 atoms held, in a cell of 0.97 nm² by 22.5 Å, with a dipole correction. Its k-mesh is 2×2 shifted for structures and 3×3 for energies, which are extrapolated from a Gaussian smearing of 0.2 eV. Each energy had a search for lower electronic states. rev-vdW-DF2's also tested for a magnet, and the other methods have spin only where it found one. Wavenumbers are with the slab held still, so by the reduced mass the stretch of a bond to one of its atoms is too low, by up to about half where that atom is much the lighter. Reactants and products are each at their lowest found, and apart, from runs that aren't among those timed here. Atoms count as bonded within 1.22 times the sum of their covalent radii plus 0.1 Å, and hollows of different stacking aren't told apart.", "search": "The learned potential PET-MAD began 18 scans and 40 guesses with the bonds half made, and refined the lowest, which it also tried at 24 other places. Another learned potential climbed from 32 copies of the lowest tops. DFT tried 3 of the lowest paths, and a lower one may exist. Moves between sites and conformers are taken to be faster than the step. One calculator jumped between all these structures, which is the likely cause of any warning on its trajectory's energy.", "known_errors": ["Against 15 barriers of small molecules on Ru, Rh, Ir and NiAl, derived from measurements (three are those of functionals that match molecular beams, one of them RPBE), the mean absolute error was 0.41 eV (46% of the mean size) in rev-vdW-DF2, 0.50 (55%) in r²SCAN+rVV10, 0.35 (39%) in optB88-vdW and 0.16 (18%) in RPBE. On average rev-vdW-DF2 put the 7 from the gas 0.56 eV (77%) too low, the 5 splittings on the surface 0.29 eV (31%) too low and the 3 recombinations 0.28 eV (22%) too high. In rev-vdW-DF2, 29 differences between them of over 0.2 eV (0.87 on average) were 58% off, and 86% had the right sign. So rev-vdW-DF2 missed our pass mark (0.2 eV and 25%, with differences under 50% off and 85% right in sign). RPBE met it. Trends between faces are barely tested. No measured case had a halogen, a precursor or a large ligand, or was on Mo or a silicide.", "A random 162 steps were searched again on PET-MAD alone, about three times as hard and from another seed. In rev-vdW-DF2 its top was over 0.1 eV lower (about 14% of a typical barrier) in 24, and that much higher in 11. Only 10 of the lower ones were converged saddles that lead to the products, and those were at most 0.5 eV lower.", "As a test of the program alone, VASP made r²SCAN+rVV10 single points on the same structures for 1099 steps of smaller fragments without spin. Its barriers differed from our DFT code's by a mean 0.004 eV (0.6% of their mean size), and by at most 0.03."], "outcome": "The top is a saddle that was converged on DFT's forces, with a negative curvature along its mode. DFT relaxations from its two sides gave the structures before and after it. Those could stop at 0.05 eV/Å, so either may be a shelf and no true minimum.", "top_above_the_reactants_eV": {"rev-vdW-DF2": 0.92, "r²SCAN+rVV10": 1.05, "optB88-vdW": 0.86, "RPBE": 0.93, "range": "0.19 eV, 20% of their mean size (0.19 eV without RPBE)"}, "reaction_energy_eV": {"rev-vdW-DF2": 0.46, "r²SCAN+rVV10": 0.51, "optB88-vdW": 0.54, "RPBE": 0.64, "range": "0.18 eV, 33% of their mean size (0.08 eV without RPBE)", "signs": "agree"}, "rates": {"about": "By transition-state theory, at kT/h over the highest in free energy of the top and the two sides, with no tunnelling, diffusion or count of equivalent paths. Where two fragments meet, a constant is per site, and is to be multiplied by both coverages. The adsorbate's atoms vibrate harmonically on a rigid slab, with imaginary modes and those under 50 cm⁻¹ raised to that, which understates the entropy of what is loosely bound.", "°C": [200, 300, 400], "forward": {"rev-vdW-DF2_zero_point_change_to_the_top_eV": -0.19, "rev-vdW-DF2_prefactor_over_the_top_at_300_°C_per_s": "3.7e+12", "log10_rate_constant_per_s": {"rev-vdW-DF2": [4.7, 6.1, 7.2], "r²SCAN+rVV10": [3.3, 4.9, 6.1], "optB88-vdW": [5.3, 6.6, 7.6], "RPBE": [4.6, 6.0, 7.1], "range": [2.0, 1.7, 1.5], "range_without_RPBE": [2.0, 1.7, 1.5]}}, "backward": {"rev-vdW-DF2_zero_point_change_to_the_top_eV": 0.01, "rev-vdW-DF2_prefactor_over_the_top_at_300_°C_per_s": "2.1e+12", "log10_rate_constant_per_s": {"rev-vdW-DF2": [7.4, 8.2, 8.8], "r²SCAN+rVV10": [6.4, 7.4, 8.1], "optB88-vdW": [8.9, 9.5, 9.9], "RPBE": [9.2, 9.7, 10.1], "range": [2.8, 2.3, 2.0], "range_without_RPBE": [2.5, 2.1, 1.8]}}}, "in_rev-vdW-DF2": {"apart": {"CH3C(CH2)C(CH2)CH2*": "C to 1 Ru (×4); C to 1 Si", "CH2C(CH2)C(CH2)CH2*": "C to 1 Ru (×4)", "H*": "H to 1 Ru"}, "along_the_path": {"before": {"eV_against_the_top_on_the_structures_mesh": -0.37, "parting_C12–H13_Å": 1.1, "bonded": "C to 1 Ru (×3); C to 1 Si"}, "top": {"eV_against_the_top_on_the_structures_mesh": 0.0, "parting_C12–H13_Å": 1.65, "bonded": "C to 1 Ru (×3); C to 1 Si; H to 1 Ru"}, "after": {"eV_against_the_top_on_the_structures_mesh": -0.25, "parting_C12–H13_Å": 2.82, "bonded": "C to 1 Ru (×3); C to 1 Si; H to 1 Ru"}}, "at_the_top": {"bonds_to_the_slab_Å": {"C1–Ru(s)": [2.26], "C4–Ru(s)": [2.43], "C5–Ru(s)": [2.24], "C9–Si(s)": [1.99], "H13–Ru(s)": [1.75]}, "own_bonds_Å": {"C1–C4": 1.43, "C4–C5": 1.5, "C4–C8": 1.48, "C8–C9": 1.48, "C8–C12": 1.39}, "bader_charge_e": -0.84, "bader_charges_e": {"C1": -0.14, "C4": -0.07, "C5": -0.16, "C8": -0.0, "C9": -0.54, "C12": -0.07}, "work_function_eV": {"clean": 5.14, "with_it": 4.46}, "d_band_centre_of_the_bonded_atoms_when_clean_eV": -1.33, "largest_move_of_a_slab_atom_Å": 0.62, "wavenumbers_cm-1": "488i 104 120 148 274 328 362 393 425 433 465 477 531 567 623 634 716 736 751 780 885 908 936 946 987 1007 1020 1036 1156 1168 1282 1301 1377 1417 1430 1463 1523 2980 2984 3018 3038 3049 3062 3104 3130", "structure_Å": "C1 0.00 0.00 2.16; H2 0.58 0.83 2.56; H3 0.49 -0.97 2.29; C4 -1.42 0.03 2.26; C5 -2.14 -1.28 2.15; H6 -3.15 -1.27 2.57; H7 -1.56 -2.09 2.61; C8 -2.06 1.27 2.73; C9 -1.35 2.56 2.58; H10 -1.86 3.38 3.09; H11 -0.29 2.56 2.86; C12 -3.42 1.37 2.96; H13 -3.80 2.06 1.52; H14 -3.82 2.25 3.47; H15 -4.08 0.49 2.96; Ru(s) -0.58 0.39 0.00; Ru(s) -2.29 -1.94 0.02; Si(s) -1.40 2.82 0.61; Ru(s) -3.94 2.72 -0.09"}}, "run_times": ["a search for a fragment's poses with the learned potential PET-MAD (79 atoms): 311 s on 16 vCPUs (AMD EPYC).", "a search for a step's saddles with the learned potential PET-MAD (79 atoms): 1,143 s on 16 vCPUs (Intel Xeon).", "rev-vdW-DF2 search for a saddle and its ends in our DFT code, with the learned potential PET-MAD choosing the steps, 2 runs (79 atoms): 471 to 640 s each on 16 vCPUs (AMD EPYC, Intel Xeon).", "rev-vdW-DF2 relaxation of a slab in our DFT code (64 atoms): 22 s on 16 vCPUs (AMD EPYC).", "rev-vdW-DF2 single point on a slab in our DFT code, with a search for lower electronic states, 3 runs (64 to 79 atoms): 13 to 155 s each on 16 vCPUs (AMD EPYC).", "r²SCAN+rVV10 single point on a slab in our DFT code, with a search for lower electronic states, 2 runs (64 to 79 atoms): 57 to 92 s each on 16 vCPUs (AMD EPYC).", "optB88-vdW single point on a slab in our DFT code, with a search for lower electronic states, 2 runs (64 to 79 atoms): 25 to 44 s each on 16 vCPUs (AMD EPYC).", "RPBE single point on a slab in our DFT code, with a search for lower electronic states, 2 runs (64 to 79 atoms): 15 to 41 s each on 16 vCPUs (AMD EPYC).", "searches for saddles and their ends with a learned potential, and not DFT (79 atoms): 5 s on one shared H100.", "rev-vdW-DF2 force constants of an adsorbate by finite differences in our DFT code, 3 runs (79 atoms): 323 to 404 s each on 16 vCPUs (AMD EPYC, Intel Xeon)."]}